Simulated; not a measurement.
{"formula": "Mg2FeSbO6", "space_group": "R3", "property": "altermagnetism and spin splitting", "method": {"name": "r²SCAN+U (U = 2.5 eV on Fe)", "program": "dft", "known_error": "Its classing of a given order agreed with a second analysis for all 137 antiferromagnets in our tests, so it is as sure as the calculated order and structure."}, "notes": ["These values belong to the calculated collinear order, which may well not be the real one, and another order would have others.", "The values leave out spin–orbit coupling.", "The remaining notes are on the crystal's structure and ground state.", "In our tests on oxides, the gap in r²SCAN with a U missed measured ones by 0.5 eV on average, and was about as often too wide as too narrow.", "r²SCAN+U can choose the wrong magnetic order, or give one to a crystal that really has none."], "values": {"is_altermagnet": false, "largest_spin_moment_within_a_sphere_μB": 3.98}, "structure": {"cell": {"a": 5.149, "c": 13.811}, "sites": [["Mg", "3a", 0, 0, 0], ["Mg", "3a", 0, 0, 0.4955], ["Fe", "3a", 0, 0, 0.2104], ["Sb", "3a", 0, 0, 0.7038], ["O", "9b", 0.0385, 0.3514, 0.7719], ["O", "9b", 0.042, 0.6813, 0.2741]], "relaxed_in": "r²SCAN+U (U = 2.5 eV on Fe)", "starting_structure": "a calculated one from the Alexandria database"}, "ground_state": {"method": "r²SCAN+U", "program": "dft", "energy_above_hull_meV_per_atom": 16, "magnetic_order": "antiferromagnetic"}, "notes_on_the_results": {"notes": ["In the calculated order, spins are opposed in 2/3 of the Fe–Fe pairs at 5.15 Å and in 2/3 at 5.48 Å. The real crystal's pattern can be another.", "It isn't an altermagnet, since a translation takes one spin's atoms to the other's, which makes the two spins' bands the same at every k-point. None of the orders that were searched is one."]}}